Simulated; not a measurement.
{"material": "amorphous SiO₂/largely crystalline HfO₂ with an oxide layer of 75% B and 25% Sn", "family": "dipole layers between amorphous silica and largely crystalline hafnia", "design": {"dopant": "Sn", "codopant": "B", "share": 75}, "added_cations_1e14_per_cm2": {"B": 5.44, "Sn": 1.81}, "method": "Learned potentials made this structure. NEP89 quenched the two films, and PET-MAD relaxed them, and then, with every mass set to 25 u, melted the middle of the stack at 5000 K, held it at 3200 K for 4.5 ps, cooled it to 1400 K in 9 ps and then to 100 K, and relaxed it. r²SCAN at 500 eV (PAW, Γ point, dipole correction) then relaxed it for up to 12 steps, towards 0.12 eV/Å. Atoms tagged 0 stayed where the potentials put them, and those tagged 2 moved as one body. The undoped stacks' and crystalline oxides' values were calculated beforehand in the DFT code, with the same PAW files. A threshold shift is the vacuum step of a blank, which is the same stack with a layer of HfO₂, less this stack's.", "check_against_measurements": "This method missed its check: for six elements, differences between mean shifts were 0.32 V off, where 0.25 was allowed and predicting no change gives 0.44. That supports a large change's direction, and not its size. The other quantities are unchecked. No measured shift was compared for B. No measured shift was compared for Sn.", "limits": "There is no silicon channel, gate metal or fixed charge, and the layer was put at the interface by hand. The potentials have no explicit long-range electrostatics. PET-MAD's energies favour large dipoles more than r²SCAN's do, so it probably exaggerates differences between layers. The slab's free faces can set its gap. The melt's height is fixed by an assumed volume for each oxide, which the added thickness mostly repeats.", "note": "This is one small glass. Its step scatters from glass to glass by 0.6 to 1.2 V, depending on the layer, so only the mean of many is a prediction. A state's shares are as the DFT code divides it among the atoms, and another division would give other shares.", "zero_of_the_shifts": "The blank only adds HfO₂ to HfO₂, which should shift nothing, yet its vacuum step lies 0.26 ± 0.05 V from that of the stack with no layer, for an unknown cause. So the zero of these shifts is unsure by about that much, and those from the blank were mostly more negative than the measured ones. This layer's mean shift is negative from the blank and positive from the stack with no layer, so the calculation doesn't show which way it moves a threshold.", "threshold_shift_of_all_cells_V": {"mean": -0.013, "standard_error": 0.08, "cells": 111, "mean_from_the_stack_with_no_layer": 0.24}, "r2SCAN": {"vacuum_step_hafnia_less_silica_eV": -0.792, "slab_gap_eV": 3.91, "highest_filled_state_shares": {"Si": 0.0, "O": 0.95, "Hf": 0.05, "B": 0.0, "Sn": 0.0}, "lowest_empty_state_shares": {"Si": 0.04, "O": 0.57, "Hf": 0.05, "B": 0.02, "Sn": 0.32}, "threshold_shift_V": -0.736, "largest_force_left_eV_per_angstrom": 0.088, "dopants": {"B": {"effective_coordination_number": 2.9, "oxygen_bond_angstrom": 1.373, "share_of_its_oxygens_on_Si": 0.0, "share_of_its_oxygens_on_Hf": 0.88}, "Sn": {"effective_coordination_number": 4.68, "oxygen_bond_angstrom": 2.012, "share_of_its_oxygens_on_Si": 0.5, "share_of_its_oxygens_on_Hf": 0.4}}, "Si_O_Si_bridges": 43, "oxygens_on_one_Si": 10, "O_O_bonds": 0}, "structure_from_the_learned_potentials": {"cell_angstrom": [10.5, 10.5, 29.0], "elements": "Si O O O O O O O O O Si O Si O O Si Si Si O O O O Si O O O O O Si O O Si O O O Si Si O O O O O O O O Si O Si O O Si Si Si O Si Si Si Si O O Si O O Si O O O Si O O Si O O O Hf Hf Hf O O Hf Hf O O O O Hf O O O Hf O O Hf O O O Hf O O Hf Hf Hf O Hf O O O O Hf O Hf O O O Hf Hf O O O O Hf O Hf O Hf O O O O Hf O O O O O O O Hf O O O O Hf Hf O B O B B Sn O O O B O B O B O Sn O O O O O", "tags": "101111111000101100001001001001001111110001001000101111111000110011000111211211111111222211121212121221211221222221112122212122121222112111211222111111111111111111111", "positions_angstrom": [[6.612, 4.386, 11.709], [1.604, 3.578, 8.711], [8.993, 1.687, 9.666], [9.82, 1.965, 12.237], [7.454, 5.692, 12.12], [8.156, 9.739, 9.951], [7.205, 0.435, 12.168], [5.842, 4.637, 10.308], [5.612, 9.513, 10.647], [5.848, 6.997, 9.074], [1.526, 3.075, 7.178], [8.261, 9.441, 5.447], [9.2, 2.675, 10.9], [1.726, 1.472, 7.113], [9.807, 6.897, 12.01], [0.49, 7.984, 11.838], [8.939, 3.014, 6.093], [4.393, 4.19, 7.12], [9.164, 0.213, 7.57], [5.529, 4.785, 6.062], [3.839, 0.977, 10.476], [5.599, 0.946, 6.276], [9.341, 0.075, 5.952], [0.403, 9.198, 12.861], [7.541, 5.536, 7.631], [2.897, 3.779, 6.515], [5.605, 3.945, 12.871], [0.413, 10.182, 5.691], [8.28, 0.438, 8.891], [1.778, 5.317, 10.771], [4.138, 5.215, 8.353], [7.196, 8.347, 6.079], [10.126, 3.896, 10.43], [7.537, 8.27, 11.942], [1.294, 0.457, 10.109], [5.115, 9.368, 15.054], [1.547, 9.441, 9.549], [3.464, 5.399, 13.009], [1.435, 9.415, 7.931], [3.192, 10.084, 6.042], [8.231, 4.339, 5.39], [6.216, 0.076, 14.99], [5.116, 2.912, 7.816], [6.744, 0.899, 8.605], [8.339, 6.748, 9.858], [7.1, 5.345, 6.072], [7.702, 2.66, 7.117], [7.386, 6.855, 8.575], [3.043, 9.045, 10.062], [7.171, 6.848, 5.392], [1.241, 3.914, 10.245], [4.922, 5.808, 9.632], [2.352, 1.211, 11.103], [7.716, 3.155, 11.525], [4.323, 10.036, 9.871], [8.285, 6.914, 11.477], [7.115, 9.648, 11.218], [1.708, 10.411, 6.674], [7.702, 8.119, 7.609], [9.097, 1.572, 5.301], [4.378, 4.385, 13.889], [1.972, 7.392, 12.284], [4.488, 10.1, 8.271], [6.295, 1.896, 7.414], [0.53, 8.409, 10.256], [2.22, 0.8, 12.651], [5.653, 8.899, 6.097], [4.717, 10.113, 6.662], [10.487, 3.394, 6.604], [1.968, 2.794, 11.184], [2.806, 6.106, 11.746], [4.008, 6.496, 10.744], [4.682, 5.834, 23.698], [1.106, 5.937, 20.104], [1.657, 2.478, 13.941], [6.12, 9.337, 22.172], [7.08, 1.356, 16.217], [8.813, 0.852, 14.966], [6.394, 6.001, 20.002], [7.734, 0.729, 19.65], [2.372, 7.28, 19.564], [0.866, 0.372, 18.06], [8.963, 7.122, 18.293], [5.318, 5.125, 18.074], [2.24, 5.836, 23.647], [0.87, 2.336, 22.166], [9.932, 9.336, 23.698], [5.006, 0.587, 21.88], [7.358, 2.96, 14.705], [4.976, 2.898, 18.601], [8.727, 9.433, 19.521], [10.254, 7.586, 21.884], [4.993, 9.698, 18.302], [5.007, 7.585, 21.885], [4.068, 9.42, 13.83], [10.256, 4.087, 21.882], [10.255, 8.947, 18.298], [2.24, 2.336, 23.64], [3.377, 9.206, 19.34], [8.786, 4.085, 23.275], [6.123, 2.336, 22.177], [10.459, 0.908, 16.235], [9.932, 5.835, 23.698], [7.401, 7.758, 19.514], [5.993, 7.813, 18.01], [5.006, 4.085, 21.884], [2.282, 0.584, 21.684], [5.748, 7.86, 15.183], [0.871, 5.837, 22.172], [2.24, 9.34, 23.645], [3.534, 4.084, 23.272], [7.491, 2.339, 23.654], [7.534, 4.081, 21.691], [4.339, 9.636, 16.478], [9.561, 5.522, 17.155], [2.086, 9.444, 13.961], [7.534, 0.591, 21.691], [1.57, 2.453, 20.13], [7.533, 7.586, 21.69], [4.681, 9.335, 23.696], [3.534, 0.584, 23.27], [9.18, 2.095, 19.68], [6.12, 5.835, 22.174], [9.78, 3.951, 18.266], [3.535, 7.584, 23.274], [7.49, 9.339, 23.645], [6.251, 9.41, 20.059], [2.284, 4.087, 21.686], [1.02, 9.196, 20.025], [8.785, 7.585, 23.274], [9.934, 2.334, 23.695], [10.254, 0.585, 21.88], [4.076, 6.332, 19.754], [8.836, 1.922, 17.386], [4.681, 2.333, 23.699], [6.261, 2.226, 19.952], [3.951, 1.118, 18.692], [2.211, 0.42, 19.533], [7.491, 5.837, 23.647], [0.916, 4.316, 13.535], [3.394, 3.791, 19.478], [2.283, 7.585, 21.69], [0.871, 9.336, 22.17], [8.786, 0.585, 23.275], [8.014, 4.826, 16.134], [9.297, 2.703, 18.474], [1.16, 7.529, 17.698], [5.218, 5.846, 19.269], [8.153, 4.083, 14.993], [5.129, 6.536, 16.513], [3.482, 3.087, 14.239], [9.141, 4.297, 14.079], [0.527, 2.701, 15.547], [2.422, 3.517, 20.322], [1.972, 8.113, 15.472], [10.46, 4.724, 14.394], [0.12, 5.537, 15.504], [2.151, 7.559, 16.663], [5.707, 2.595, 16.846], [8.185, 1.653, 13.315], [4.931, 5.086, 15.215], [6.717, 0.305, 17.925], [1.524, 0.484, 15.034], [3.283, 6.982, 17.204], [9.672, 9.561, 16.61]]}, "structure_after_r2SCAN": {"cell_angstrom": [10.5, 10.5, 29.0], "elements": "Si O O O O O O O O O Si O Si O O Si Si Si O O O O Si O O O O O Si O O Si O O O Si Si O O O O O O O O Si O Si O O Si Si Si O Si Si Si Si O O Si O O Si O O O Si O O Si O O O Hf Hf Hf O O Hf Hf O O O O Hf O O O Hf O O Hf O O O Hf O O Hf Hf Hf O Hf O O O O Hf O Hf O O O Hf Hf O O O O Hf O Hf O Hf O O O O Hf O O O O O O O Hf O O O O Hf Hf O B O B B Sn O O O B O B O B O Sn O O O O O", "tags": "101111111000101100001001001001001111110001001000101111111000110011000111211211111111222211121212121221211221222221112122212122121222112111211222111111111111111111111", "positions_angstrom": [[6.602, 4.295, 11.644], [1.604, 3.578, 8.711], [9.01, 1.706, 9.6], [9.798, 1.774, 12.181], [7.378, 5.626, 12.119], [8.186, 9.751, 9.969], [7.15, 0.392, 12.188], [5.922, 4.571, 10.202], [5.656, 9.405, 10.615], [5.848, 6.997, 9.074], [1.526, 3.075, 7.178], [8.261, 9.441, 5.447], [9.23, 2.598, 10.896], [1.726, 1.472, 7.113], [9.792, 6.695, 11.958], [0.476, 7.767, 11.738], [8.939, 3.014, 6.093], [4.393, 4.19, 7.12], [9.164, 0.213, 7.57], [5.529, 4.785, 6.062], [3.824, 0.8, 10.547], [5.599, 0.946, 6.276], [9.341, 0.075, 5.952], [0.336, 9.008, 12.719], [7.541, 5.536, 7.631], [2.897, 3.779, 6.515], [5.536, 3.752, 12.71], [0.413, 10.182, 5.691], [8.28, 0.438, 8.891], [1.868, 5.154, 10.811], [4.138, 5.215, 8.353], [7.196, 8.347, 6.079], [10.173, 3.827, 10.493], [7.59, 8.226, 11.946], [1.284, 0.237, 10.177], [4.953, 8.848, 14.944], [1.581, 9.274, 9.53], [3.396, 5.199, 13.106], [1.435, 9.415, 7.931], [3.192, 10.084, 6.042], [8.231, 4.339, 5.39], [6.107, -0.51, 14.918], [5.116, 2.912, 7.816], [6.744, 0.899, 8.605], [8.321, 6.712, 9.861], [7.1, 5.345, 6.072], [7.702, 2.66, 7.117], [7.386, 6.855, 8.575], [3.094, 8.868, 9.988], [7.171, 6.848, 5.392], [1.277, 3.782, 10.269], [4.96, 5.767, 9.628], [2.33, 1.021, 11.149], [7.754, 3.104, 11.521], [4.345, 9.913, 9.865], [8.253, 6.829, 11.484], [7.139, 9.608, 11.232], [1.708, 10.411, 6.674], [7.702, 8.119, 7.609], [9.097, 1.572, 5.301], [4.342, 4.066, 13.804], [1.955, 7.216, 12.282], [4.488, 10.1, 8.271], [6.295, 1.896, 7.414], [0.599, 8.152, 10.156], [2.171, 0.574, 12.685], [5.653, 8.899, 6.097], [4.717, 10.113, 6.662], [10.487, 3.394, 6.604], [1.967, 2.601, 11.137], [2.86, 5.944, 11.801], [4.105, 6.343, 10.856], [4.34, 5.201, 23.566], [0.727, 5.35, 19.899], [1.613, 2.096, 14.066], [5.778, 8.704, 22.039], [6.913, 0.793, 16.126], [8.718, 0.598, 14.848], [6.031, 5.41, 19.877], [7.457, 0.16, 19.537], [2.016, 6.709, 19.429], [0.609, -0.22, 17.965], [8.687, 6.583, 18.237], [4.964, 4.532, 17.955], [1.898, 5.203, 23.515], [0.528, 1.703, 22.034], [9.59, 8.703, 23.566], [4.664, -0.046, 21.748], [7.122, 2.618, 14.789], [4.691, 2.327, 18.461], [8.42, 8.852, 19.435], [9.913, 6.953, 21.751], [4.716, 9.174, 18.184], [4.665, 6.952, 21.752], [3.924, 8.996, 13.708], [9.914, 3.454, 21.75], [9.908, 8.429, 18.159], [1.898, 1.703, 23.507], [3.077, 8.592, 19.16], [8.444, 3.451, 23.143], [5.781, 1.703, 22.044], [10.271, 0.489, 16.2], [9.59, 5.202, 23.566], [7.092, 7.16, 19.41], [5.702, 7.242, 17.889], [4.664, 3.452, 21.752], [1.94, -0.05, 21.552], [5.502, 7.32, 15.059], [0.529, 5.204, 22.04], [1.898, 8.706, 23.512], [3.192, 3.45, 23.14], [7.149, 1.706, 23.522], [7.192, 3.448, 21.559], [4.118, 9.103, 16.34], [9.594, 5.013, 17.319], [1.961, 9.073, 13.91], [7.192, -0.042, 21.559], [1.27, 1.817, 20.001], [7.191, 6.952, 21.558], [4.339, 8.702, 23.563], [3.192, -0.049, 23.137], [8.916, 1.499, 19.687], [5.778, 5.202, 22.042], [9.617, 3.373, 18.355], [3.193, 6.951, 23.141], [7.149, 8.706, 23.512], [5.931, 8.802, 19.928], [1.942, 3.454, 21.553], [0.709, 8.574, 19.889], [8.443, 6.952, 23.142], [9.592, 1.701, 23.563], [9.913, -0.048, 21.748], [3.709, 5.748, 19.601], [8.599, 1.427, 17.383], [4.339, 1.7, 23.566], [5.95, 1.621, 19.821], [3.664, 0.524, 18.593], [1.94, -0.198, 19.426], [7.149, 5.204, 23.514], [0.785, 3.855, 13.61], [3.094, 3.173, 19.375], [1.941, 6.952, 21.557], [0.529, 8.703, 22.038], [8.444, -0.048, 23.142], [7.976, 4.371, 16.305], [9.066, 2.153, 18.506], [0.798, 6.948, 17.513], [4.858, 5.249, 19.146], [7.997, 3.65, 15.17], [4.861, 6.044, 16.429], [3.444, 2.764, 14.118], [9.014, 3.744, 14.218], [0.525, 2.297, 15.731], [2.112, 2.882, 20.197], [1.674, 7.697, 15.353], [10.337, 4.237, 14.492], [-0.0, 5.06, 15.568], [1.826, 7.024, 16.49], [5.437, 1.928, 16.741], [8.17, 1.638, 13.298], [4.989, 4.589, 15.161], [6.487, -0.287, 17.807], [1.346, 0.067, 15.02], [2.947, 6.401, 16.992], [9.24, 9.215, 16.572]]}, "run_times": ["melt and quench of 2 cells with the learned potential PET-MAD, 64 runs (165 atoms): 3,891 to 7,274 s each on 4 vCPUs (AMD EPYC).", "r²SCAN relaxation, 127 runs (165 atoms): 132 to 909 s each on 16 vCPUs (AMD EPYC, Intel Xeon).", "HSE06 single point, 4 runs (165 atoms): 714 to 772 s each on 16 vCPUs (Intel Xeon)."]}